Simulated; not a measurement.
{"formula": "BaAg6Al4", "space_group": "P-6m2", "property": "Bader charges", "method": {"name": "r²SCAN, with Bader's analysis of the density", "program": "our DFT code", "known_error": "In our tests on over 100 crystals, our DFT code's and VASP's mean charges of an element differed by 0.01 e in the median, and by about 0.3 e at most, in perchlorates, where our DFT code's match a calculation with all the electrons."}, "notes": ["Sites are numbered by element in the order of the structure's list, and are given only where an element's atoms differ by 0.05 e or more.", "A Bader charge is not an oxidation state: in a salt it's usually smaller, and in an alloy it also counts how the atoms share the space.", "Our own script averages the atoms' charges, and gives any maximum of the density on a bond between two like atoms of a non-metal or metalloid to those atoms.", "Electrons between the atoms, as in an electride, count as an atom's unless the density has a maximum there."], "structure": {"cell": {"a": 7.513, "c": 4.435}, "sites": [["Ba", "1a", 0, 0, 0], ["Ag", "3j", 0.5353, 0.4647, 0], ["Ag", "3k", 0.2059, 0.7941, 0.5], ["Al", "1c", "1/3", "2/3", 0], ["Al", "3k", 0.7923, 0.2077, 0.5]], "relaxed_in": "r²SCAN", "starting_structure": "a calculated one from the Alexandria database"}, "values": {"mean_charges_e": {"Ba": 1.22, "Ag": -0.75, "Al": 0.82}, "charges_of_unlike_sites_e": {"Al1": 1.19, "Al2": 0.7}, "mean_basin_volumes_Å3": {"Ba": 25.8, "Ag": 22.8, "Al": 13.6}}, "ground_state": {"method": "r²SCAN", "program": "our DFT code", "energy_above_hull_meV_per_atom": 73, "magnetic_order": "none"}, "run_times": {"this_property": ["Our DFT code, r²SCAN single point with Bader charges (11 atoms, 539 k-points): 42 s on 4 vCPUs (AMD EPYC)."]}}